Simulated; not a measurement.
{"formula": "V5Fe4P4", "space_group": "I4/m", "property": "orbital make-up of the electronic states", "method": {"name": "r²SCAN, with Löwdin's projections of the states", "program": "our DFT code", "known_error": "In our tests on 61 crystals, our DFT code and VASP agreed within 0.05 eV on a centre and 1 point on a share nine times in ten, but another choice of orbitals often changes a share by 10 to 60% of itself, and typically moves a centre by 0.1 eV, or by 0.3 for an early metal's d and 0.7 for a metal's p."}, "notes": ["Our DFT code projects the states on free atoms' orbitals, made orthogonal by Löwdin's method, and our own script averages over energy, so counts and shares are approximate.", "A shell's centre is the mean energy of the middle 80% of its filled states, over all its element's atoms, and its marks are the means around their 10% and 90% points. Its count includes its share of the bonds, so a formally empty shell has one too.", "Energies are from the Fermi level, and states are counted down to −12 eV, or −17 for V 3d and P 3p. A shell may have gaps between its marks, so its centre is a mean and needn't be a level. Weight in a distant band can pull a mark far out, and the centre too.", "Densities of states are of both spins, and are converged to about 5%, except beside narrow peaks and in dips. Those at the Fermi level are averaged over about 0.1 eV, so beside a steep edge they take in its tail.", "The rest of the states lies in shells that aren't named, such as most elements' outer s, or in no orbital, as between the atoms. Most metals' empty p shells aren't projected on, so their neighbours' counts and shares take in part of that weight.", "The remaining notes are on the crystal's structure and ground state.", "r²SCAN puts the magnetic metals Cr, Fe and Co too low in energy beside many of their compounds, so one that has been made can seem unstable, most of all where that element is among its competing phases.", "r²SCAN can give a metal moments that are too large, or that the real one lacks, and can choose the wrong order."], "values": {"filled_shells": {"V 3d": {"electrons_per_atom": 4.1, "centre_eV": -2.22, "lower_mark_eV": -5.8, "upper_mark_eV": -0.4}, "Fe 3d": {"electrons_per_atom": 6.8, "centre_eV": -2.99, "lower_mark_eV": -5.4, "upper_mark_eV": -1.0}, "P 3p": {"electrons_per_atom": 3.8, "centre_eV": -5.47, "lower_mark_eV": -7.3, "upper_mark_eV": -2.9}}, "states_at_the_fermi_level_per_eV_per_atom": 0.42, "mean_states_per_eV_per_atom_in_ranges_from_the_fermi_level": {"−1.5 to 0 eV": 0.65, "−0.3 to 0 eV": 0.57, "0 to 0.3 eV": 0.59, "0 to 1.5 eV": 0.99}, "shares_at_the_fermi_level_percent": {"V 3d": 53, "Fe 3d": 38, "P 3p": 3, "the rest": 6}, "states_at_the_fermi_level_per_eV_per_atom_of_its_element": {"V 3d": 0.58, "Fe 3d": 0.52, "P 3p": 0.045}}, "structure": {"cell": {"a": 9.808, "c": 3.289}, "sites": [["V", "2a", 0, 0, 0], ["V", "8h", 0.3068, 0.3787, 0], ["Fe", "8h", 0.1026, 0.5912, 0], ["P", "8h", 0.0636, 0.2411, 0]], "relaxed_in": "r²SCAN", "starting_structure": "a guess, made by putting other elements into a known structure and scaling its cell"}, "ground_state": {"method": "r²SCAN", "program": "our DFT code", "energy_above_hull_meV_per_atom": 51, "magnetic_order": "ferrimagnetic"}, "notes_on_the_results": {"notes": ["Within 1.5 eV of the Fermi level the density of states, per eV and atom and averaged over about 0.1 eV, is highest (1.62) at the upper end of that range. Within 1.5 eV of the Fermi level it is lowest (0.42) at the Fermi level."]}, "run_times": {"this_property": ["Our DFT code, r²SCAN single point with density of states (13 atoms, 11×11×11 k-mesh, 21×21×21 k-mesh for the density of states, spin-polarised): 3.8 min on 16 vCPUs (AMD EPYC)."]}}